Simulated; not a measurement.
{"formula": "AgAlTe2", "space_group": "I-42d", "property": "the band gap in LAK, TASK, mTASK or HLE17, semilocal stand-ins for a hybrid", "method": {"name": "a meta-GGA made for gaps, starting from the crystal as relaxed in r²SCAN+rVV10", "program": "VASP 6.6.1", "settings": {"functional": "HLE17"}, "run_in": "HLE17", "in_general": "Each meta-GGA is self-consistent on the ground state's structure and magnetic order, without spin–orbit coupling. In our tests against measured gaps, mean errors for s–p semiconductors and wide-gap insulators were: TASK +0.1 and −0.5 eV, mTASK +0.4 and +0.5, LAK −0.2 and −2.4, HLE17 −0.3 and −1.7, and r²SCAN −0.6 and −2.5. All were low for oxides with empty d shells, and TASK averaged −0.7 in oxides and fluorides. VASP gives the levels, and our own scripts find the band edges. Any check in GPAW calls Libxc through a wrapper of our own for LAK and HLE17, and makes some of its PAW files afresh.", "caveats": ["HLE17's authors scaled its exchange and correlation empirically, partly to match semiconductors' measured band gaps, and this crystal may have been among those used."]}, "structure": {"cell": {"a": 6.344, "c": 12.019}, "sites": [["Ag", "4a", 0, 0, 0], ["Al", "4b", 0, 0, 0.5], ["Te", "8d", 0.2706, 0.25, 0.125]], "relaxed_in": "r²SCAN+rVV10", "starting_structure": "a measured one from the Crystallography Open Database"}, "values": {"band_gap_in_HLE17_in_eV": 1.81, "excess_of_the_least_direct_gap_over_the_band_gap_in_HLE17_in_eV": 0}, "notes_on_the_results": {"notes": ["Band gap in HLE17, by VASP, on the structure that r²SCAN+rVV10 gave: 1.81 eV, direct, at Γ.", "Band gap in r²SCAN+rVV10 itself, by our DFT code in the ground state: 1.71 eV, direct, at Γ."]}, "run_times": {"this_calculation": ["VASP, HLE17 ground state and band-edge search (8 atoms, 36 k-points): 2.5 min on 16 vCPUs (AMD EPYC)."]}}